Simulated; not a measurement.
{"formula": "NaLaPd2In4", "space_group": "Amm2", "property": "optical response and colour of a metal", "method": {"name": "r²SCAN", "program": "dft", "known_error": "In our tests on 21 metals, its reflectance near 633 nm missed the measured one by 4 percentage points in the median, but by 19 to 28 in copper, TiN and AuAl₂, and in an earlier test by 38 in VN."}, "notes": ["The spectrum is that of independent particles, without local fields or spin–orbit coupling. The free electrons' damping isn't calculated, but taken as 0.1 eV. The transitions between bands are smeared by 0.1 eV, and their lifetimes, which would smooth peaks and dips, are left out.", "A reflectance is a flat surface's at normal incidence, and the colour is that of its mirror reflection in daylight. They and ε are means over polarisations. The film is free-standing and has that mean ε, and the sunlight is AM1.5G. The sphere is far smaller than the wavelength, and a value for a range is a mean over photon energy.", "r²SCAN misplaces the f levels of La, so the transitions from or to them are unreliable.", "The lowest plasmon is taken as the first energy at which ε₁ rises through zero with an ε₂ under 2, or under 5 if that zero is sharp. The strongest peak of energy loss can lie far higher. Over 8 eV ε₁ often grazes zero, so the plasmon can be many eV wide, and another zero could have counted. Its energy hasn't been tested against measurement."], "values": {"unscreened_plasma_energy_of_free_electrons_eV": 3.64, "least_unscreened_plasma_energy_over_polarisations_eV": 3.44, "polarisation_of_plasmon_and_onset": "along b", "lowest_plasmon_eV": 11.59, "interband_onset_eV": null, "reflectance_percent": {"450 nm": 54, "550 nm": 53, "633 nm": 54, "650 nm": 55}, "permittivity_at_633_nm": {"ε1": -2.4, "ε2": 17}, "interband_ε2": {"0.5 eV": 72, "0.75 eV": 51, "1 eV": 35, "1.25 eV": 29, "1.5 eV": 23, "2 eV": 17, "3 eV": 12, "5 eV": 5.1}, "plasmonic_quality_−ε1/ε2_at_633_nm": 0.15, "colour_CIELAB": {"L*": 78, "a*": 0, "b*": -1, "C*": 1}, "sunlight_absorbed_by_an_opaque_piece_percent": 40, "daylight_through_a_10_nm_film_percent": 26, "width_of_hyperbolic_range_eV": 0.0, "absorption_of_a_small_sphere_in_water_um2_per_um3": {"400 to 700 nm": 18, "700 to 1350 nm": 5.5}, "mean_interband_ε2_from_800_to_2500_nm": 39}, "structure": {"cell": {"a": 7.779, "b": 4.564, "c": 10.332}, "sites": [["Na", "2a", 0, 0, 0], ["La", "2b", 0.5, 0, 0.1347], ["Pd", "2a", 0, 0, 0.2779], ["Pd", "2b", 0.5, 0, 0.8546], ["In", "4c", 0.1897, 0, 0.7158], ["In", "4c", 0.2921, 0, 0.425]], "relaxed_in": "r²SCAN", "starting_structure": "a calculated one from the Open Quantum Materials Database"}, "ground_state": {"method": "r²SCAN", "program": "dft", "energy_above_hull_meV_per_atom": 0, "magnetic_order": "none"}, "notes_on_the_results": {"notes": ["The free electrons' plasma energy is 3.64 eV (3.6 along a, 3.9 along b and 3.4 along c). The plasmon is given for light polarised along b, where the crystal conducts best. That polarisation's ε₁ first rises through zero at 2.07 eV, but with an ε₂ of 16 that is too damped to count as a plasmon. The lowest zero that is sharp, or has little loss, is the plasmon at 11.59 eV.", "For light polarised along b, the ε₂ of the transitions between bands is already over 1 at 0.3 eV, the lowest energy that is looked at, so no onset is given. A clear window, in which it stays under 1 just above the plasmon, is looked for only where the plasmon lies under 5 eV.", "At 633 nm, depending on the polarisation, it reflects 53% along a, 51% along b and 57% along c, a contrast of 6 points.", "The absorption of a small sphere of it in water has no strong, clear peak between 0.5 and 5 eV, but rises to 108 μm² per μm³ by 5 eV. The sphere's plasmon needs ε₁ near −3.5 and a small ε₂.", "From 3.55 eV to 3.68 eV, ε₁ is negative for one polarisation and positive for another, and that is the widest of several such stretches. But to count as hyperbolic it has to be larger in size than ε₂ in both, and no such range is 0.05 eV wide. Within that stretch it comes nearest at 3.64 eV, where ε is 0.36 + 12i along a, −0.99 + 8.8i along b and −5.6 + 9.1i along c."]}, "run_times": {"this_property": ["r²SCAN single point with independent-particle optics (8 atoms, 400 k-points, 200-point k-mesh for the optics, 129 bands, k·p interpolation between the k-points): 3.1 min on 4 vCPUs (Intel Xeon)."]}}